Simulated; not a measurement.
{"formula": "CuSCN", "space_group": "R3m", "property": "point defect", "of": {"defect": "F on S's site"}, "method": {"name": "HSE06 supercell at one k-point, with the atoms held where r²SCAN left them after a search in PBEsol, and corrected for its size", "program": "VASP 6.6.1, with our DFT code for the band gap and the permittivities, and pydefect 0.10.1 for the correction", "known_error": "Twenty donors' levels were 0.13 eV from measured ones on average, but the eight deeper than 0.1 eV were 0.3 off and the worst 1.2; it binds localised holes less deeply than our study in r²SCAN, by up to 2 eV in the widest gaps."}, "notes": ["Charges from +1 to −1 were calculated, in a supercell of 48 atoms whose images lie 9.6 Å apart. There, at one mean-value k-point, away from Γ, VASP relaxed ten defect structures with PBEsol, and then, with r²SCAN, the best at each charge that the defect held. A relaxation stops, often at its first step in the second functional, once it is predicted to gain under 4 meV more in the first or 8 meV in the second, and that gain is counted. One that runs out of steps may have up to 50 meV left. The size correction (after Kumagai and Oba) uses a static permittivity of 4.8 to 6.4 by axis.", "Only the nearest neighbours are listed, so longer bonds may be left out.", "The remaining notes are on the crystal's structure and ground state.", "r²SCAN puts Cu's and Ag's filled d levels too high, so such a compound's gap is typically 0.6 to 1.1 eV too narrow, and can close."], "caution": "Some of these results are doubtful; see the notes after them.", "values": {"host_band_gap_eV": 3.42, "stable_charges": [0, -1], "further_charges_may_be_stable": true, "transition_levels": [{"charges": "0/-1", "above_valence_band_eV": 0.77, "below_conduction_band_eV": 2.65}]}, "structure": {"cell": {"a": 3.788, "c": 16.377}, "sites": [["Cu", "3a", 0, 0, 0], ["C", "3a", 0, 0, 0.1862], ["N", "3a", 0, 0, 0.115], ["S", "3a", 0, 0, 0.2876]], "relaxed_in": "r²SCAN", "starting_structure": "a calculated one from the Materials Project"}, "ground_state": {"method": "r²SCAN", "program": "our DFT code", "energy_above_hull_meV_per_atom": 286, "magnetic_order": "none"}, "notes_on_the_results": {"notes": ["VASP then ran HSE06 on three of the defect's structures and on the perfect cell, with the atoms held. Those are the states that were stable in r²SCAN or might become so, and the hybrid hasn't tested any other charge. The valence-band top is the perfect cell's highest level, moved by r²SCAN's step from its k-point to the true top, and the gap of 3.4 eV is HSE06's by our DFT code.", "As the Fermi level rises through the gap, the defect's charge goes from 0 to −1. (0/−1) lies 0.77 eV above the valence-band top and 2.65 eV below the conduction-band bottom. No positive state was found to be stable in the gap (but no starting structure put a second hole into the first one's distortion).", "Counting from the valence-band top, the study from r²SCAN's energies, in the same gap, has (0/−1) at 1.05 eV. That study's energy at a charge of 0 isn't plain r²SCAN's, whose self-interaction tends to spread a carrier. The trapped hole's energy is taken from its orbital, as calculated in the same structure without that carrier.", "At a charge of 0, with one unpaired electron and 69% of the atoms' spin on one Cu, it has 3 Cu at 1.92 to 2.20 Å, where S had 1 C at 1.66 Å and 3 Cu at 2.31 Å (of which 1 C is now 2.70 Å away), and lies 0.8 Å off the site, and one Cu atom has moved 1.0 Å towards the defect's site. At a charge of −1, it has 3 Cu at 2.02 to 2.29 Å, where S had 1 C at 1.66 Å and 3 Cu at 2.31 Å (of which 1 C is now 2.82 Å away), and lies 1.2 Å off the site, and one Cu atom has moved 1.0 Å towards the defect's site.", "At a charge of 0, HSE06 leaves a force of 1.0 eV/Å, net of any in the perfect cell, on an atom, so that state might gain up to some tenths of an eV by relaxing. With self-interaction taken out, the study in r²SCAN traps a hole 1.05 eV from the valence-band top, at a charge of 0. Methods can differ by half an eV or more on such a carrier, even on one structure.", "HSE06 often makes so wide a gap too narrow, by a few tenths of an eV or, in the widest, by over 2 eV, so levels may lie further from one edge or both than is given, and one just inside the true gap may be missed."]}, "run_times": {"this_property": ["Our DFT code, r²SCAN single point (4 atoms, 196 k-points): 5 s on 4 vCPUs (Intel Xeon Platinum 8259CL).", "Our DFT code, HSE06 single point with band energies (4 atoms, 196 k-points, bands at 1 k-point): 9 s on 16 vCPUs (AMD EPYC).", "Our DFT code, r²SCAN single point with band energies (4 atoms, 320 k-points, bands at 4 k-points): 3 s on 4 vCPUs (Intel Xeon 6975P-C).", "Our DFT code, r²SCAN DFPT Γ-point phonons, permittivity and Born charges with their ground state (4 atoms, 196 k-points, further k-points of its own for the field's response): 38 s on 4 vCPUs (Intel Xeon Platinum 8259CL).", "pydefect, finite-size charge corrections, 14 runs: 2 to 4 s each on 4 vCPUs, summing to 34 s.", "Its runs, timed or not, include those on the perfect crystal, and the semilocal search for the defect's structures."]}}